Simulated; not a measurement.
{"material": "amorphous La₅₃Zr₄₀Ta₇ oxide", "nominal_atomic_percent": {"La": 19.13, "O": 63.9, "Ta": 2.53, "Zr": 14.44}, "how_its_cells_were_made": "The learned potential PET-MAD-S 1.6 cooled 6 melts of about 102 atoms (starting temperature 4000 to 4400 K) at 88 to 280 K/ps, with its pressure corrected to DFT's, to 45% of their starting temperature, and then to 300 K in a few ps. VASP, in r²SCAN+rVV10 without spin, then relaxed each glass's atoms and volume at 0 K. Springs kept the hot anions from pairing. So fast a quench leaves more disorder than a real glass has, and the composition may really crystallise or unmix.", "cell": "Number 6 of 6. One cell's values scatter about the glass's.", "atoms_in_the_cell": {"La": 20, "O": 65, "Ta": 2, "Zr": 15}, "structure": {"method": "A learned potential's quench, last relaxed in r²SCAN+rVV10 by our DFT code.", "cubic_cell_side_angstrom": 11.477, "positions_angstrom": {"La": [[1.36, 3.17, 10.02], [3.18, 10.69, 5.62], [1.17, 8.53, 8.1], [0.38, 9.55, 0.41], [11.14, 9.9, 4.32], [5.13, 3.31, 11.32], [6.62, 0.95, 7.87], [6.1, 1.26, 3.38], [8.7, 4.04, 2.26], [11.09, 4.72, 7.32], [2.8, 0.51, 1.63], [8.75, 8.32, 1.81], [8.92, 2.69, 9.95], [3.91, 5.87, 8.58], [11.21, 0.64, 7.56], [8.98, 9.91, 9.56], [1.93, 5.9, 0.53], [7.55, 9.67, 5.57], [3.18, 2.73, 6.67], [3.38, 0.29, 9.47]], "O": [[3.66, 8.65, 4.26], [9.71, 2.53, 0.72], [4.39, 11.09, 3.48], [3.11, 1.88, 11.2], [1.94, 7.77, 10.56], [0.74, 7.68, 4.55], [9.71, 11.15, 5.68], [6.27, 5.52, 9.66], [8.46, 1.24, 2.75], [3.43, 9.48, 8.92], [8.53, 6.11, 0.24], [7.41, 9.09, 11.35], [6.53, 4.39, 1.43], [0.31, 7.48, 1.91], [10.91, 2.81, 8.73], [1.0, 10.15, 6.38], [6.6, 2.31, 9.81], [4.12, 6.01, 4.0], [6.87, 10.28, 2.47], [1.98, 4.35, 8.01], [7.87, 5.0, 6.39], [1.85, 1.54, 8.37], [11.15, 6.8, 8.51], [8.96, 0.77, 8.59], [11.46, 5.11, 10.94], [3.05, 7.41, 6.92], [2.47, 10.5, 11.31], [4.26, 0.51, 7.27], [5.08, 9.39, 6.37], [9.36, 6.23, 2.92], [11.3, 10.23, 9.15], [3.28, 4.69, 10.49], [5.71, 10.87, 9.89], [4.88, 5.32, 6.4], [3.4, 7.78, 1.46], [8.25, 7.56, 6.63], [0.21, 0.56, 0.77], [5.66, 2.81, 6.88], [5.77, 7.3, 7.6], [8.61, 0.11, 0.09], [11.03, 4.04, 3.2], [1.81, 5.71, 2.91], [10.6, 2.47, 5.71], [1.86, 1.29, 5.26], [7.73, 2.97, 4.45], [3.95, 4.68, 1.76], [10.15, 8.28, 11.08], [7.24, 10.0, 7.9], [5.09, 7.87, 10.11], [9.16, 8.48, 4.24], [7.23, 0.53, 5.35], [1.61, 9.9, 2.75], [9.1, 5.0, 8.93], [5.59, 1.17, 1.1], [4.78, 9.97, 0.91], [8.17, 7.5, 9.4], [6.2, 8.01, 4.21], [4.64, 3.31, 4.22], [2.19, 2.72, 2.72], [6.98, 5.45, 3.94], [10.35, 5.81, 5.34], [10.85, 1.03, 3.38], [10.08, 10.25, 1.99], [6.18, 7.4, 1.49], [1.86, 4.05, 5.01]], "Ta": [[9.92, 0.72, 1.46], [3.08, 4.27, 3.49]], "Zr": [[10.07, 6.39, 10.24], [4.63, 7.33, 5.7], [11.29, 6.06, 3.53], [5.44, 9.17, 8.36], [2.13, 7.96, 3.13], [6.28, 4.06, 5.53], [7.52, 6.15, 8.03], [6.53, 10.98, 0.32], [6.88, 7.02, 10.96], [5.6, 5.82, 2.54], [3.6, 8.82, 11.08], [5.19, 9.24, 2.8], [0.59, 2.5, 4.2], [8.53, 6.54, 4.94], [9.09, 1.39, 4.75]]}}, "density": {"method": "The volume that VASP's r²SCAN+rVV10 gave after the learned potential's quench.", "known_error": "It was 4% from the measured density (root mean square) in 45 oxide glasses and dense films.", "g_per_cm3": 6.09}, "thermal_conductivity": {"method": "Calculated by the harmonic theory of Allen and Feldman, in r²SCAN+rVV10 without spin, by our plane-wave PAW DFT code. That relaxed the cell's atoms again at its volume, to 0.003 eV/Å, and found its force constants by perturbation theory, at 500 eV and Γ. They were interpolated to 4×4×4 wavevectors, with the long-ranged forces of the Born charges. A mode's diffusivity sums its couplings to the others by the heat flux, and we gave that sum's delta function a Gaussian's standard deviation of 0.94 meV, which is four spacings of the lower half of the modes. The modes have Bose–Einstein statistics, and the structure is frozen at every temperature. Anharmonicity, the long free paths of sound waves, any electrons' heat and a film's interfaces are left out.", "known_error": "It usually reads low, and it failed its check on films. For about 55 bulk oxide glasses at room temperature, it gave a median 0.8 of the measured value, and 0.65 to 1.1 for eight in ten. About a quarter of those were measured as diffusivities, which we multiplied by our own heat capacities. For 19 oxide and nitride films the median was 0.8 too, but that range was 0.5 to 1.6, and it predicted the changes between one laboratory's films no better than assuming none. In–Zn and In–Ga–Zn oxides read 0.45 to 0.75, and no oxide of Hf or Zr could be checked. Other temperatures are nearly unchecked, and the cold values can be much lower still, as Si₃N₄'s was at 100 K.", "at_300_k_w_per_m_k": 0.799, "along_x_y_and_z_at_300_k_w_per_m_k": [0.837, 0.794, 0.765], "by_temperature_w_per_m_k": {"100 K": 0.431, "150 K": 0.583, "200 K": 0.685, "250 K": 0.753, "300 K": 0.799, "400 K": 0.852, "500 K": 0.88, "600 K": 0.897}}, "dielectric_response": {"method": "Perturbation theory in r²SCAN+rVV10 by our DFT code, on a shifted 2×2×2 mesh, with the ions' part from the harmonic modes at Γ. One soft mode can dominate that part in a cell.", "known_error": "These weren't themselves checked against measurements. In 356 oxide cells both constants were a median 2% above those of a method in VASP, whose static constant erred by about 25% against measured oxides. That one was 1.6 to 1.8 times too high for five of nine films with much La or Zr, and only 0.4 to 0.6 of the four highest measured constants, those of Nb₂O₅, SrTa₂O₆, LaLuO₃ and a bismuth borate.", "electronic_dielectric_constant": 4.4, "static_dielectric_constant": 26.4, "mean_born_charges_e": {"La": 4.17, "O": -2.62, "Ta": 6.23, "Zr": 4.96}}, "notes_on_the_results": {"remarks": ["1 of the 6 melts showed Bragg peaks at first, and ended amorphous only when cooled again, faster."]}, "run_times": ["r²SCAN+rVV10 relaxation, perturbation theory with a field and Allen–Feldman sums in our DFT code (102 atoms): 657 s on 16 vCPUs (AMD EPYC)."]}